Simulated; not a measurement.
{"formula": "SrBi2O6", "space_group": "P-31m", "property": "large polarons", "method": {"name": "r²SCAN, by Fröhlich's model and Feynman's solution of it, from the band masses, the Born charges and the vibrations at Γ", "program": "dft", "known_error": "In our tests on six simple semiconductors and halides, the electrons' coupling lay within 20% of the value that follows from measurements in five (listed by Devreese, arXiv:cond-mat/0004497) and was half of it in CuCl (whose measured phonon we took from memory), and holes, edges of d or f bands and compounds of Pb, Bi or Po weren't tested."}, "notes": ["Spin–orbit coupling is left out. Where the edge is made of the p, d or f levels of Bi, it can change a mass severalfold, and the other values change with the mass.", "Masses are in electron masses, at the polar phonons' energy from each band edge, and α is the Fröhlich coupling. The model leaves out short-range forces, which can trap a carrier whatever its α.", "Here k is in the reciprocal vectors of the cell that is given.", "The remaining notes are on the crystal's structure and ground state.", "The gap in r²SCAN is typically 20 to 30% too narrow, by our tests."], "caution": "Some of these results are doubtful; see the notes after them.", "structure": {"cell": {"a": 5.571, "c": 5.368}, "sites": [["Sr", "1a", 0, 0, 0], ["Bi", "2d", "1/3", "2/3", 0.5], ["O", "6k", 0.3707, 0, 0.283]], "relaxed_in": "r²SCAN", "starting_structure": "a measured one from the Crystallography Open Database"}, "values": {"electron_frohlich_coupling": 1.71, "electron_polaron_binding_meV": 89, "electron_polaron_mass_m_e": 0.57, "hole_frohlich_coupling": 5.52, "hole_polaron_binding_meV": null, "hole_polaron_mass_m_e": null, "mean_longitudinal_polar_phonon_meV": 51}, "ground_state": {"method": "r²SCAN", "program": "dft", "energy_above_hull_meV_per_atom": 21, "magnetic_order": "none"}, "notes_on_the_results": {"notes": ["ε∞ is 4.05 and ε₀ is 10.8, and 1/ε∞ − 1/ε₀, as a mean over directions, is 0.155. The longitudinal polar modes that screen most lie between 19 and 72 meV. One mean stands for them only roughly.", "Electrons, at Γ: the conductivity mass is 0.42, and α uses ⟨√m⟩² = 0.42. Summed over the polar modes, α is 1.71, and with a mean phonon of 51 meV the length √(ħ/2mω) is 13.4 Å. The polaron is bound by 88.6 meV, and its mass is 0.57.", "Holes, at a point near k = (0.33, 0.33, 0.24): the conductivity mass is 4.2, and α uses ⟨√m⟩² = 4.7. Summed over the polar modes, α is 5.52, and with a mean phonon of 52 meV the length √(ħ/2mω) is 4.0 Å. The polaron is bound by 317 meV, and its mass is 40. With the band's anisotropy, the coupling is taken to add to the polaron's mass as α = 6.49 would in a round band. By direction and band, the masses run from about 2.3 to 7.7 or more, so one mass stands for them only roughly. The polaron's binding and mass count as no value, since so strongly coupled a carrier may well trap itself and hop, which a large polaron's model doesn't describe.", "The remaining notes are on the crystal's structure and ground state.", "Learned potentials relaxed some other structures of this formula and put them higher, and DFT didn't calculate them, so one may still be lower."]}, "run_times": {"this_property": ["r²SCAN DFPT Γ-point phonons, permittivity and Born charges with their ground state (9 atoms, 5×5×5 k-mesh, 6×6×6 k-mesh for the field's response in a reduced basis): 83 s on 16 vCPUs (AMD EPYC).", "r²SCAN single point with band energies (9 atoms, 80 k-points, bands at 56 k-points): 3 s on 4 vCPUs (AMD EPYC).", "r²SCAN single point with band energies (9 atoms, 80 k-points, bands at 197 k-points): 3 s on 16 vCPUs (AMD EPYC).", "Together these used 23 vCPU-minutes."]}}